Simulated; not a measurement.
{"formula": "Ta3P", "space_group": "P4_2/n", "property": "surface energy and work function", "of": {"face": "(0 0 1)", "terminations": ["2 Ta, with TaP at 1.26 Å beneath it as cut", "TaP, with 2 Ta at 1.26 Å beneath it as cut"]}, "method": {"name": "r²SCAN on a slab", "program": "dft", "known_error": "In our r²SCAN tests, work functions were 0.2 eV too low on average and up to 0.7 (37 faces of 16 crystals), and five elements' mean surface energies within 21% of measurement; compounds' are untested."}, "notes": ["The surface stress is rough: in our test on one face of a metal, it went from 0.8 to 1.9 N/m with the mesh and the thickness.", "The cut breaks 38.7 Ta–Ta (2.84 to 3.41 Å) and 17.4 Ta–P (2.56 to 3.13 Å) bonds per nm², for the two new faces together.", "The slab's two sides differ, so its energy and stress are their means, and any pair of numbers is in the order of the terminations.", "The slab is bare and stoichiometric. A learned potential (PET-OMat) chose its cut and starting positions, from which r²SCAN relaxed it, with its middle held. A reconstruction may have been missed, and no other thickness was tried.", "The values leave out spin–orbit coupling."], "structure": {"origin_choice": 2, "cell": {"a": 10.165, "c": 5.027}, "sites": [["Ta", "8g", 0.0442, 0.5536, 0.2459], ["Ta", "8g", 0.1045, 0.2452, 0.0063], ["Ta", "8g", 0.1552, 0.6596, 0.7405], ["P", "8g", 0.0425, 0.2397, 0.5083]], "relaxed_in": "r²SCAN", "starting_structure": "a measured one from the Crystallography Open Database", "slab": {"atoms": 96, "thickness_A": 15.1, "surface_cell": {"a": 10.17, "b": 10.17, "gamma": 90.0}}}, "values": {"mean_surface_energy_J_per_m2": 2.69, "work_function_eV": [4.13, 4.09], "mean_tensile_surface_stress_averaged_over_directions_N_per_m": 3.4, "outer_atoms_move_out_from_slab_middle_A": [{"Ta": -0.16}, {"P": -0.02, "Ta": -0.28}]}, "ground_state": {"method": "r²SCAN", "program": "dft", "energy_above_hull_meV_per_atom": 0, "magnetic_order": "none"}, "notes_on_the_results": {"notes": ["Another cut of this face gives 2.67 J/m²."]}, "run_times": {"this_property": ["The learned potential PET-OMat, first guess at the structure, which DFT may not use (32 atoms): 12 s on 4 vCPUs (AMD EPYC).", "The learned potential PET-OMat, screening and relaxations of candidate slabs, 4 runs: from 32 s (at most 112 atoms, 1 face) to 1.7 min (at most 181 atoms, 4 faces) on 16 vCPUs (Intel Xeon), summing to 4.5 min.", "r²SCAN relaxation in a fixed cell, 4 runs (cell with vacuum): from 1.9 min (64 atoms, 24 k-points, 8 steps) to 4.7 min (96 atoms, 16 k-points, 8 steps) on 16 vCPUs (AMD EPYC), summing to 12 min.", "r²SCAN single point, 7 runs: from 42 s (32 atoms, 468 k-points) to 3.1 min (96 atoms, 36 k-points, cell with vacuum) on 16 vCPUs (AMD EPYC), summing to 12 min.", "Together these used 7.7 vCPU-hours.", "These runs were for 4 cuts of its faces together."]}}